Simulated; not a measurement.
{"material": "amorphous Si₃₂As₂₄Se₄₄", "family": "infrared chalcogenide glasses", "design": {"base": "Se", "second": "Si", "second_percent": 32, "third": "As", "third_percent": 24, "fourth": null, "fourth_percent": 0}, "nominal_atomic_percent": {"As": 24.0, "Se": 44.0, "Si": 32.0}, "method": "One cell of this glass, which learned potentials quenched from the melt and DFT then relaxed. One cell's values scatter about the glass's. The melts were cooled under a load, which was chosen to bring six trial glasses near their measured densities. So fast a quench leaves more disorder than a real glass has, and the composition may really crystallise or unmix. VASP then calculated the cells in r²SCAN+rVV10 at one k-point, without spin. A cell counts as relaxed if no force is over 0.15 eV/Å. A learned potential proposes how the ions follow a strain or a field, and directions in which it slides are pinned. That can leave one cell's modulus a fifth too high. The moduli are Voigt's averages, an upper bound. Neighbours are counted within 0.4 Å of the sum of their covalent radii but not across four-membered rings, and their means are over the atoms. The mean bond length averages each kind of bond's median. The formation energy is from the elements' crystals and molecules, whose runs had their own cutoff and k-meshes, with no correction. The electrons' responses are plain r²SCAN's. The spectrum is of independent electrons on a finer mesh, with the empty bands raised by HSE06's shift. Tauc's line is fitted where α is 100,000 to 400,000 per cm. The index is at 1550 nm, from that spectrum alone. The index leaves out the defects' absorption, below the Tauc gap or under 0.25 eV in r²SCAN. A nearly gapless cell's index can be a fifth from the others'.", "check_against_measurements": {"summary": "Against measurements on chalcogenide films and glasses, this method's mean error, and its root-mean-square error in a change, were: density 3% low and 4% (32 cases, and 1 with no value); Young's modulus 14% low and 20% (32 cases); index 7% high and 11% (18 cases); dielectric constant κ 4% high and 24% (8 cases, and 2 with no value); Tauc gap 22% low and 29% (27 cases). Over amorphous materials of all sorts, they were 1% high and 2% for 50 bond lengths, and 1% high and 13% for 53 coordination numbers. Between like materials the Tauc gap did no better than predicting no change. There were too few cases to judge dielectric constant κ. No formation energy or thermal conductivity was compared.", "properties": {"density": {"bar": "met", "least_change_taken_as_resolved": "10%"}, "Young's modulus": {"bar": "missed, with an error in a change of 20%, against a bar of 13% and 44% for predicting no change", "least_change_taken_as_resolved": "22%"}, "refractive index": {"bar": "missed, with an error in a change of 11%, against a bar of 3.5% and 22% for predicting no change", "least_change_taken_as_resolved": "13%"}, "mean bond length": {"bar": "missed, with an error in a change of 2.7% among films, against a bar of 2% and 22% for predicting no change", "least_change_taken_as_resolved": "4%"}, "mean coordination number": {"bar": "missed, with an error in a change of 13% (15% among films), against a bar of 10% and 69% for predicting no change", "least_change_taken_as_resolved": "17%"}}, "failed": {"Tauc gap, between like materials": "an error in a change of 29%, against a bar of 9% and 24% for predicting no change"}}, "atoms_in_the_cell": {"As": 24, "Se": 44, "Si": 32}, "density_g_per_cm3": 3.613, "youngs_modulus_gpa": 22.323, "mean_coordination": 2.88, "mean_bond_length_angstrom": 2.348, "formation_energy_ev_per_atom": -0.219, "static_dielectric_constant": 7.588, "refractive_index": 2.508, "tauc_gap_ev": 2.052, "bulk_modulus_gpa": 15.821, "shear_modulus_gpa": 8.824, "electronic_dielectric_constant": 6.08, "hse06_gap_between_levels_at_gamma_ev": 1.325, "failures": [], "structure_from_the_learned_potential": {"cubic_cell_side_angstrom": 14.119, "positions_angstrom": {"As": [[8.112, 9.518, 0.73], [13.686, 10.468, 9.237], [2.51, 11.166, 12.953], [4.286, 0.656, 12.124], [3.072, 12.228, 6.694], [3.939, 0.963, 2.256], [3.259, 2.606, 13.243], [12.997, 10.921, 11.589], [5.075, 7.708, 13.814], [7.222, 13.315, 0.581], [3.87, 6.083, 4.633], [6.039, 8.099, 7.118], [1.799, 8.859, 12.241], [8.233, 7.134, 6.239], [7.289, 7.168, 0.685], [11.48, 5.953, 12.256], [13.538, 8.788, 12.802], [12.737, 8.187, 8.879], [11.893, 1.529, 13.983], [7.477, 9.779, 12.434], [3.164, 11.583, 10.58], [5.556, 7.432, 3.511], [4.285, 8.369, 5.365], [1.635, 13.385, 9.779]], "Se": [[11.518, 5.449, 5.565], [7.595, 5.035, 5.303], [9.447, 2.359, 6.999], [13.766, 12.686, 5.368], [0.612, 0.15, 11.818], [4.8, 2.833, 5.568], [5.155, 10.446, 1.625], [10.078, 2.854, 10.737], [11.746, 10.398, 3.053], [9.072, 7.81, 4.034], [10.218, 5.586, 8.542], [0.574, 9.355, 5.248], [13.518, 2.723, 4.776], [10.438, 8.694, 0.697], [7.19, 0.507, 4.257], [7.632, 5.695, 11.194], [8.29, 12.992, 7.675], [2.541, 0.33, 5.906], [5.635, 4.41, 1.533], [2.767, 2.8, 8.892], [11.092, 10.039, 6.434], [9.812, 10.203, 9.502], [1.951, 8.005, 1.822], [4.168, 4.528, 12.137], [5.125, 11.637, 5.604], [11.683, 13.536, 8.434], [0.987, 5.637, 6.67], [9.505, 13.469, 11.288], [1.792, 4.252, 2.686], [12.259, 5.127, 1.954], [12.971, 3.074, 8.408], [0.594, 5.248, 13.675], [6.496, 1.404, 11.615], [5.439, 5.981, 8.107], [0.73, 5.79, 10.466], [8.133, 11.122, 4.207], [9.859, 2.869, 3.437], [13.503, 12.249, 0.762], [13.889, 1.698, 1.214], [10.816, 13.752, 4.926], [2.36, 11.958, 3.003], [8.673, 2.895, 14.007], [5.164, 0.27, 8.523], [2.517, 8.392, 8.421]], "Si": [[10.063, 0.15, 7.007], [1.528, 11.435, 5.049], [3.432, 0.845, 9.921], [13.255, 4.253, 6.464], [10.716, 3.355, 8.607], [10.294, 7.915, 12.692], [12.812, 10.649, 5.065], [10.031, 1.819, 1.376], [6.919, 1.431, 13.863], [2.22, 5.819, 1.071], [9.816, 12.478, 9.263], [8.061, 7.448, 12.606], [14.099, 3.966, 1.344], [4.979, 2.33, 0.764], [4.32, 5.522, 0.051], [1.701, 9.791, 10.049], [4.633, 11.884, 3.343], [9.816, 5.136, 10.744], [3.867, 1.638, 7.247], [11.804, 3.954, 3.849], [9.409, 13.671, 1.552], [10.007, 9.849, 4.432], [0.685, 6.994, 8.526], [13.103, 7.19, 11.037], [9.733, 10.008, 11.805], [5.431, 5.006, 6.05], [4.227, 8.355, 1.809], [11.434, 13.242, 0.205], [5.814, 13.799, 2.553], [0.416, 12.242, 12.826], [10.845, 11.976, 12.394], [8.925, 13.229, 3.798]]}}, "structure_relaxed_by_dft": {"cubic_cell_side_angstrom": 14.156, "positions_angstrom": {"As": [[8.11, 9.558, 0.758], [13.749, 10.576, 9.32], [2.55, 11.23, 13.002], [4.239, 0.571, 12.152], [3.025, 12.192, 6.789], [3.892, 0.782, 2.164], [3.259, 2.558, 13.254], [13.044, 10.928, 11.669], [5.169, 7.649, 13.864], [7.27, 13.281, 0.629], [3.788, 6.087, 4.605], [6.045, 8.005, 7.11], [1.885, 8.913, 12.269], [8.222, 7.05, 6.146], [7.372, 7.157, 0.734], [11.535, 6.053, 12.233], [13.67, 8.836, 12.873], [12.805, 8.298, 8.929], [11.899, 1.501, 14.001], [7.454, 9.813, 12.488], [3.172, 11.696, 10.618], [5.557, 7.349, 3.511], [4.297, 8.359, 5.345], [1.59, 13.468, 9.801]], "Se": [[11.543, 5.546, 5.515], [7.515, 4.936, 5.263], [9.503, 2.445, 6.976], [13.754, 12.621, 5.532], [0.602, 0.18, 11.869], [4.667, 2.807, 5.523], [5.15, 10.434, 1.674], [10.155, 2.951, 10.722], [11.722, 10.48, 3.107], [9.009, 7.838, 3.928], [10.219, 5.681, 8.508], [0.526, 9.305, 5.259], [13.622, 2.853, 4.793], [10.504, 8.803, 0.682], [7.202, 0.533, 4.227], [7.688, 5.796, 11.189], [8.308, 13.169, 7.826], [2.475, 0.271, 5.973], [5.594, 4.308, 1.589], [2.776, 2.841, 8.912], [11.056, 9.894, 6.444], [9.902, 10.332, 9.55], [2.007, 7.923, 1.751], [4.288, 4.444, 12.143], [5.097, 11.653, 5.701], [11.721, 13.717, 8.521], [0.984, 5.778, 6.663], [9.697, 13.573, 11.43], [1.88, 4.147, 2.552], [12.381, 5.213, 1.936], [13.025, 3.251, 8.431], [0.614, 5.191, 13.619], [6.5, 1.227, 11.66], [5.33, 5.919, 8.079], [0.835, 5.936, 10.482], [8.125, 11.176, 4.244], [9.983, 2.874, 3.41], [13.581, 12.32, 0.805], [13.89, 1.692, 1.223], [10.827, 13.775, 5.002], [2.338, 11.905, 3.085], [8.636, 2.842, 14.04], [5.138, 0.291, 8.535], [2.536, 8.543, 8.38]], "Si": [[10.09, 0.233, 7.066], [1.491, 11.396, 5.133], [3.424, 0.875, 9.948], [13.294, 4.39, 6.458], [10.759, 3.455, 8.585], [10.333, 7.988, 12.725], [12.791, 10.592, 5.13], [10.048, 1.815, 1.356], [6.893, 1.335, 13.92], [2.283, 5.747, 0.952], [9.878, 12.619, 9.362], [8.092, 7.486, 12.669], [14.153, 3.955, 1.29], [4.95, 2.236, 0.772], [4.413, 5.456, 0.017], [1.741, 9.866, 10.078], [4.629, 11.868, 3.415], [9.871, 5.233, 10.72], [3.811, 1.626, 7.252], [11.901, 4.03, 3.814], [9.434, 13.7, 1.592], [9.966, 9.847, 4.428], [0.719, 7.121, 8.531], [13.204, 7.283, 11.063], [9.721, 10.058, 11.833], [5.341, 4.974, 6.008], [4.275, 8.316, 1.789], [11.477, 13.241, 0.273], [5.804, 13.765, 2.562], [0.423, 12.301, 12.869], [10.89, 11.959, 12.507], [8.941, 13.28, 3.842]]}}, "run_times": ["melt and quench on a learned NEP in LAMMPS, and an anneal on PET-MAD-S 1.6, 6 runs (100 atoms): 840 to 1,189 s each on 4 vCPUs (AMD EPYC, Intel Xeon).", "r²SCAN+rVV10 relaxation in VASP, 6 runs (100 atoms): 295 to 723 s each on 16 vCPUs (AMD EPYC, Intel Xeon).", "r²SCAN response to a field in VASP, 4 runs (100 atoms): 866 to 1,746 s each on 16 vCPUs (AMD EPYC, Intel Xeon).", "r²SCAN+rVV10 force constants in VASP, 4 runs (100 atoms): 417 to 764 s each on 16 vCPUs (AMD EPYC).", "r²SCAN+rVV10 elastic constants in VASP, 6 runs (100 atoms): 913 to 2,140 s each on 16 vCPUs (AMD EPYC).", "HSE06 levels in VASP, 4 runs (100 atoms): 165 to 197 s each on 16 vCPUs (AMD EPYC, Intel Xeon).", "r²SCAN optical spectrum in VASP, 4 runs (100 atoms): 309 to 499 s each on 16 vCPUs (AMD EPYC, Intel Xeon)."]}